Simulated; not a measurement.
{"material": "TiCu", "structure_type": "space group P4/nmm", "space_group": "P4/nmm (129)", "method": "Plane-wave PAW DFT, on a perfect, fully ordered crystal. r²SCAN, PBEsol and RPBE each relaxed it at 0 K within its space group, and searched its primitive cell for a lower electronic or magnetic state. Each keeps its own lattice. The main method is r²SCAN, whose lattice and moments any further method takes, with no such search. Spin–orbit coupling is left out unless it's named. The linearised Boltzmann equation was solved with harmonic phonons and their couplings from density-functional perturbation theory. It leaves out thermal expansion, anharmonicity, defects, and scattering by other electrons or by spins. A mean resistivity is that of the mean conductivity. A mean free path is the Fermi surface's ρλ over the resistivity, unless it's weighted by the current.", "lab_check": "This method missed its lab check. At room temperature the main method differed from the measured phonon-limited resistivities of 10 compounds by a factor of 1.6 on average (7 too low). Studies of one compound can differ by 70%. It differed from 16 less certain values, most of which include defects' resistance, by a factor of 1.9 on average (15 too low).", "conventional_cell_by_method": {"r²SCAN": {"a_A": 3.0995, "c_A": 5.8723}, "PBEsol": {"a_A": 3.077, "c_A": 5.8389}, "RPBE": {"a_A": 3.1539, "c_A": 5.9845}}, "primitive_cell_in_r²SCAN": {"vectors_A": [[3.0995, 0.0, 0.0], [0.0, 3.0995, 0.0], [0.0, 0.0, 5.8723]], "fractional_sites": [["Ti", 0.5, 0.0, 0.1459], ["Ti", 0.0, 0.5, 0.8541], ["Cu", 0.5, 0.0, 0.6091], ["Cu", 0.0, 0.5, 0.3909]]}, "by_method": {"r²SCAN": {"resistivity_uohm_cm": {"295 K": {"along a": 16.3, "along c": 25.6, "mean": 18.6}, "373 K": {"along a": 21.1, "along c": 33.4, "mean": 24.1}, "673 K": {"along a": 39.1, "along c": 63.0, "mean": 44.8}}, "at_295_K": {"mean_free_path_nm": {"along a": 6.01, "along c": 6.24}, "current_weighted_mean_free_path_nm": {"along a": 6.38, "along c": 6.29}}, "on_the_0_K_Fermi_surface": {"electron_phonon_coupling": 0.312, "transport_coupling": {"along a": 0.324, "along c": 0.319}, "log_mean_phonon_meV": 19.7, "squared_plasma_energy_eV2": {"along a": 21.3, "along c": 13.3}}}, "PBEsol": {"resistivity_uohm_cm": {"295 K": {"along a": 14.9, "along c": 19.7, "mean": 16.2}, "373 K": {"along a": 19.4, "along c": 25.7, "mean": 21.2}, "673 K": {"along a": 36.3, "along c": 48.8, "mean": 39.7}}, "at_295_K": {"mean_free_path_nm": {"along a": 6.33, "along c": 7.03}, "current_weighted_mean_free_path_nm": {"along a": 6.65, "along c": 7.12}}, "on_the_0_K_Fermi_surface": {"electron_phonon_coupling": 0.291, "transport_coupling": {"along a": 0.297, "along c": 0.291}, "log_mean_phonon_meV": 19.8, "squared_plasma_energy_eV2": {"along a": 21.6, "along c": 15.9}}}, "RPBE": {"resistivity_uohm_cm": {"295 K": {"along a": 17.2, "along c": 23.8, "mean": 18.9}, "373 K": {"along a": 22.2, "along c": 31.1, "mean": 24.5}, "673 K": {"along a": 41.3, "along c": 58.9, "mean": 45.9}}, "at_295_K": {"mean_free_path_nm": {"along a": 5.92, "along c": 6.43}, "current_weighted_mean_free_path_nm": {"along a": 6.22, "along c": 6.48}}, "on_the_0_K_Fermi_surface": {"electron_phonon_coupling": 0.29, "transport_coupling": {"along a": 0.296, "along c": 0.294}, "log_mean_phonon_meV": 18.7, "squared_plasma_energy_eV2": {"along a": 18.9, "along c": 13.5}}}}, "mean_resistivity_at_295_K": {"range_across_methods_as_percent_of_their_mean": 15.0, "over_copper's_in_the_same_functional": {"r²SCAN": 11.2, "PBEsol": 10.0, "RPBE": 10.1}}, "convergence_in_r²SCAN_at_295_K": {"meshes": {"electrons": [20, 20, 9], "phonons": [5, 5, 3], "scattering": [20, 20, 12]}, "compared_with": "only a scattering mesh of half the divisions", "largest_change_of_the_resistivity_along_an_axis_percent": -0.5}, "run_times": ["r²SCAN relaxation of the crystal, with a search for lower electronic states, in the DFT code (4 atoms): 67 s on 32 vCPUs (AMD EPYC 9755).", "PBEsol relaxation of the crystal, with a search for lower electronic states, in the DFT code (4 atoms): 164 s on 32 vCPUs (Intel Xeon).", "RPBE relaxation of the crystal, with a search for lower electronic states, in the DFT code (4 atoms): 58 s on 32 vCPUs (AMD EPYC 9755).", "r²SCAN phonons and phonon-limited resistivity, in the DFT code, 2 runs (4 atoms): 387 to 599 s each on 32 vCPUs (AMD EPYC).", "PBEsol phonons and phonon-limited resistivity, in the DFT code, 2 runs (4 atoms): 296 to 485 s each on 32 vCPUs (AMD EPYC, AMD EPYC 9755).", "RPBE phonons and phonon-limited resistivity, in the DFT code, 2 runs (4 atoms): 173 to 470 s each on 32 vCPUs (AMD EPYC, AMD EPYC 9755)."]}